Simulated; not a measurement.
{"material": "Ni2SbTe2", "space_group": "P6_3/mmc (194)", "method": "Plane-wave PAW DFT in our DFT code, on a perfect, fully ordered crystal, which may really be disordered, or stable only at another pressure or temperature. The main method, r²SCAN, relaxed it at 0 K within its space group, and searched its primitive cell for a lower electronic or magnetic state. Its Fermi surface is in r²SCAN, PBEsol, LAK (the meta-GGA of Lebeda, Aschebrock and Kümmel), HSE06 and r²SCAN with spin–orbit coupling, all from that structure and any moments, with no further search. Spin–orbit coupling is left out unless it's named. The interpolated bands were cut into sheets at a row of energies, for a thermal mean at 295 K, and Chambers's formula was summed over the electrons' semiclassical orbits on them, without magnetic breakdown. Except in any section on phonons, the scattering isn't calculated. Every state is assumed to have either the same mean free path λ or the same relaxation time, whose size then cancels from the weak-field Hall coefficient. In r²SCAN with spin–orbit coupling the sheets are the program's coarser ones, since the run with the usual ones failed. The Hall tensors for assumed scattering in r²SCAN with spin–orbit coupling, at 295 K, and any bands' parts of them, come instead from further runs, in which our own code summed the weak-field limit of Chambers's formula over the sheets' triangles, with no orbits. Those sheets were cut at the usual accuracy, though in r²SCAN with spin–orbit coupling without the program's optional refinement.", "definitions": "The Hall tensor R is that of E = (R B) × J, and is negative for electrons. Its mean is a third of its trace. The Hall density is 1/|eR|, from that mean, and counts the carriers only for a single round pocket. ρλ is the resistivity times an equal path, and its mean is that of the mean conductivity. The Hall mobility is the size of the mean R over the mean resistivity, so in an anisotropic metal it mixes directions. It's left out where the anisotropy is extreme, or puts it above the mobility for every choice of axes. The ballistic conductance is per area of the named plane. x lies along a, y in the plane of a and b, and z at right angles to both.", "tests": "Our tests, as shares of a Hall tensor's largest component (or of 0.5e-10 m³/C, if that is more), for assumed scattering: in the main method, finer meshes and sheets moved about 4,000 metals' tensors at 0 K by a median 0.3%, about one in 100 by over 10%, and the worst by 56%. Our own sum over the triangles stands in for the orbits where the usual sheets failed, where ρλ differs over tenfold between directions, or where the tensors at 0 and 295 K lie very far apart. In PBEsol, VASP with BoltzTraP2 repeated 131 cells of up to 8 atoms within a median 2.5% for equal paths and 5% for equal times, though a tenth were over about 20% off, and the worst 73%. The finer settings moved the mean transverse magnetoresistance at 100 T nm by a median 0.3% of itself and up to 20%, where it's over 0.001%. HSE06's k-mesh is twice as coarse as the others', and neither it nor the phonons' meshes were tested.", "lab_check": "Our Hall coefficients missed their lab check, which was fixed beforehand for equal paths. In 15 nonmagnetic compounds at room temperature, two of them silicides and none an aluminide, the main method's differed from the measured ones by a median 59%, with one sign wrong, and 5 of 14 elements' signs were wrong too. For equal times the compounds' differed by 57%, with no sign wrong. With the phonons' own scattering they differed by 39%, with no sign wrong, in the 14 that gave a value. Most of the measurements are of films or were read off figures, and three doubtful ones were left out. Other studies of three of our worst misses, which we looked for only afterwards, differ from those used by up to tenfold and lie nearer to ours, so these figures may overstate our errors up to twofold.", "doubts": ["Dispersion may matter to its structure, and was left out, so any weakly bound layers or chains may lie too far apart.", "Some of these results are doubtful; see the notes after them."], "with_the_phonons'_scattering": "Its phonons weren't calculated, so its stability is unchecked too.", "Hall_coefficient_at_295_K_for_assumed_scattering_1e-10_m3_C": {"r²SCAN": {"equal_mean_free_paths": {"field along a": -0.476, "field along c": 5.67, "mean": 1.57}, "equal_relaxation_times": {"field along a": 4.48, "field along c": 7.09, "mean": 5.35}}, "PBEsol": {"equal_mean_free_paths": {"field along a": -1.95, "field along c": 3.96, "mean": 0.019}, "equal_relaxation_times": {"field along a": 0.713, "field along c": 5.49, "mean": 2.3}}, "LAK": {"equal_mean_free_paths": {"field along a": 4.44, "field along c": 7.35, "mean": 5.41}, "equal_relaxation_times": {"field along a": 6.72, "field along c": 7.81, "mean": 7.08}}, "HSE06": {"equal_mean_free_paths": {"field along a": 5.78, "field along c": 7.08, "mean": 6.21}, "equal_relaxation_times": {"field along a": 6.06, "field along c": 7.26, "mean": 6.46}}, "r²SCAN with spin–orbit coupling": {"equal_mean_free_paths": {"field along a": 0.631, "field along c": 5.92, "mean": 2.39}, "equal_relaxation_times": {"field along a": 0.615, "field along c": 5.8, "mean": 2.34}}}, "its_mean_for_equal_paths": {"sign": "It's within 0.05e-10 m³/C of zero in at least one method, so its sign is unsure.", "range_across_methods_1e-10_m3_C": 6.19, "as_percent_of_their_mean_size": 200.0}, "from_that_mean": {"r²SCAN": {"sign": "as of holes", "Hall_density_1e22_per_cm3": 3.97, "Hall_density_per_atom": 0.862, "Hall_mobility_for_each_nm_of_path_cm2_V_s": 0.751}, "LAK": {"sign": "as of holes", "Hall_density_1e22_per_cm3": 1.15, "Hall_density_per_atom": 0.25, "Hall_mobility_for_each_nm_of_path_cm2_V_s": 2.39}, "HSE06": {"sign": "as of holes", "Hall_density_1e22_per_cm3": 1.0, "Hall_density_per_atom": 0.218, "Hall_mobility_for_each_nm_of_path_cm2_V_s": 2.77}, "r²SCAN with spin–orbit coupling": {"sign": "as of holes", "Hall_density_1e22_per_cm3": 2.61, "Hall_density_per_atom": 0.566, "Hall_mobility_for_each_nm_of_path_cm2_V_s": 1.04}}, "by_band_in_r²SCAN_for_equal_paths": {"about": "The bands near the Fermi level, upwards in energy, but for those with next to no part. Two that a screw axis sticks together on a face of the zone count as one.", "bands": [{"percent_of_the_conductivity": 0.7, "part_of_the_mean_Hall_coefficient_1e-10_m3_C": 0.512}, {"percent_of_the_conductivity": 9.4, "part_of_the_mean_Hall_coefficient_1e-10_m3_C": 0.835}, {"percent_of_the_conductivity": 15.8, "part_of_the_mean_Hall_coefficient_1e-10_m3_C": 1.44}, {"percent_of_the_conductivity": 23.2, "part_of_the_mean_Hall_coefficient_1e-10_m3_C": 0.784}, {"percent_of_the_conductivity": 43.4, "part_of_the_mean_Hall_coefficient_1e-10_m3_C": 1.38}, {"percent_of_the_conductivity": 7.5, "part_of_the_mean_Hall_coefficient_1e-10_m3_C": -3.38}]}, "magnetoresistance": {"about": "The rise of the resistivity in a field, in % and to no finer than 0.001, for equal paths. It depends only on the field times the path. A mean is over fields and currents along x, y and z. These values have no lab check.", "transverse_mean": {"r²SCAN": {"100 T nm": 1.6, "1000 T nm": 49.0}, "PBEsol": {"100 T nm": 1.5, "1000 T nm": 46.0}, "LAK": {"100 T nm": 1.5, "1000 T nm": 45.0}, "HSE06": {"100 T nm": 1.6, "1000 T nm": 47.0}, "r²SCAN with spin–orbit coupling": {"100 T nm": 1.9, "1000 T nm": 70.0}}, "longitudinal_mean": {"r²SCAN": {"100 T nm": 0.42, "1000 T nm": 5.6}, "PBEsol": {"100 T nm": 0.43, "1000 T nm": 6.1}, "LAK": {"100 T nm": 0.43, "1000 T nm": 5.5}, "HSE06": {"100 T nm": 0.44, "1000 T nm": 5.8}, "r²SCAN with spin–orbit coupling": {"100 T nm": 0.32, "1000 T nm": 4.0}}, "in_r²SCAN_at_100_T_nm": {"field along x": {"current along x": 0.21, "current along y": 0.47, "current along z": 3.2}, "field along y": {"current along x": 0.48, "current along y": 0.2, "current along z": 3.1}, "field along z": {"current along x": 1.1, "current along y": 1.1, "current along z": 0.85}}}, "Fermi_surface": {"r²SCAN": {"rho_lambda_1e-16_ohm_m2": {"along a": 15.9, "along c": 56.0, "mean": 20.9}, "mean_speed_1e5_m_s": 5.01, "ballistic_conductance_1e15_S_m2": {"(0001)": 0.198, "(10-10)": 0.424, "(11-20)": 0.421, "(10-11)": 0.418}}, "PBEsol": {"rho_lambda_1e-16_ohm_m2": {"along a": 14.4, "along c": 43.7, "mean": 18.5}, "mean_speed_1e5_m_s": 4.75, "ballistic_conductance_1e15_S_m2": {"(0001)": 0.241, "(10-10)": 0.474, "(11-20)": 0.469, "(10-11)": 0.468}}, "LAK": {"rho_lambda_1e-16_ohm_m2": {"along a": 16.8, "along c": 72.7, "mean": 22.6}, "mean_speed_1e5_m_s": 5.4, "ballistic_conductance_1e15_S_m2": {"(0001)": 0.163, "(10-10)": 0.396, "(11-20)": 0.395, "(10-11)": 0.389}}, "HSE06": {"rho_lambda_1e-16_ohm_m2": {"along a": 16.5, "along c": 79.1, "mean": 22.4}, "mean_speed_1e5_m_s": 6.64, "ballistic_conductance_1e15_S_m2": {"(0001)": 0.158, "(10-10)": 0.403, "(11-20)": 0.402, "(10-11)": 0.396}}, "r²SCAN with spin–orbit coupling": {"rho_lambda_1e-16_ohm_m2": {"along a": 17.1, "along c": 70.9, "mean": 22.9}, "mean_speed_1e5_m_s": 4.74, "ballistic_conductance_1e15_S_m2": {"(0001)": 0.16, "(10-10)": 0.388, "(11-20)": 0.389, "(10-11)": 0.383}}}, "at_0_K": {"Hall_coefficient_1e-10_m3_C": {"r²SCAN": {"equal_mean_free_paths": {"field along a": -0.723, "field along c": 5.72, "mean": 1.42}, "equal_relaxation_times": {"field along a": 4.63, "field along c": 7.16, "mean": 5.47}}}, "largest_change_of_a_component_with_finer_meshes_and_sheets_in_r²SCAN": {"equal_mean_free_paths": {"1e-10_m3_C": 0.007, "percent_of_the_largest_component": 0.1}, "equal_relaxation_times": {"1e-10_m3_C": 0.025, "percent_of_the_largest_component": 0.3}}}, "copper_calculated_likewise": {"Hall_coefficient_at_295_K_1e-10_m3_C": {"with_the_phonons'_scattering": {"r²SCAN": -0.399, "PBEsol": -0.389, "RPBE": -0.477}, "equal_mean_free_paths": {"r²SCAN": -0.357, "PBEsol": -0.358, "LAK": -0.35, "HSE06": -0.375}, "equal_relaxation_times": {"r²SCAN": -0.452, "PBEsol": -0.453, "LAK": -0.444, "HSE06": -0.472}}, "transverse_magnetoresistance_at_100_T_nm_percent": {"r²SCAN": 0.027, "PBEsol": 0.027, "LAK": 0.027, "HSE06": 0.028}}, "structure_in_r²SCAN": {"conventional_cell": {"lengths_A": [3.8952, 3.8952, 16.5103], "angles_deg": [90.0, 90.0, 120.0]}, "primitive_vectors_A": [[3.8952, 0.0, 0.0], [-1.9476, 3.3734, 0.0], [0.0, 0.0, 16.5103]], "fractional_sites": [["Ni", 0.0, 0.0, 0.1701], ["Ni", 0.0, 0.0, 0.6701], ["Ni", 0.0, 0.0, 0.8299], ["Ni", 0.0, 0.0, 0.3299], ["Sb", 0.3333, 0.6667, 0.25], ["Sb", 0.6667, 0.3333, 0.75], ["Te", 0.3333, 0.6667, 0.5963], ["Te", 0.6667, 0.3333, 0.0963], ["Te", 0.6667, 0.3333, 0.4037], ["Te", 0.3333, 0.6667, 0.9037]]}, "notes_on_the_results": {"doubts": ["In HSE06 the program warned of a possible lower state, with a gap or unpaired spins, though true metals can get that warning too. None was searched for.", "For a field along at least one axis, the Hall coefficient's sign depends on the scattering.", "In r²SCAN its bands' parts of the mean Hall coefficient for equal paths nearly cancel, so unequal scattering could change even its sign.", "In r²SCAN its ρλ differs 3.5-fold between directions, so a polycrystal's Hall coefficient can lie far from this mean."]}, "run_times": ["r²SCAN relaxation of the crystal, with a search for lower electronic states, in our DFT code (10 atoms): 72 s on 32 vCPUs (AMD EPYC).", "r²SCAN Fermi sheets at 295 K, with their orbits in a magnetic field, in our DFT code (10 atoms): 268 s on 16 vCPUs (AMD EPYC).", "r²SCAN Fermi sheets at 0 K, with their orbits in a magnetic field, in our DFT code, 2 runs (10 atoms): 31 to 60 s each on 16 vCPUs (AMD EPYC, Intel Xeon).", "PBEsol Fermi sheets at 295 K, with their orbits in a magnetic field, in our DFT code (10 atoms): 96 s on 16 vCPUs (AMD EPYC).", "LAK Fermi sheets at 295 K, with their orbits in a magnetic field, in our DFT code (10 atoms): 141 s on 16 vCPUs (Intel Xeon).", "HSE06 Fermi sheets at 295 K, with their orbits in a magnetic field, in our DFT code (10 atoms): 243 s on 16 vCPUs (Intel Xeon).", "r²SCAN with spin–orbit coupling Fermi sheets at 295 K, with their orbits in a magnetic field, in our DFT code, in which at least one calculation stopped for want of memory: 113 s on 16 vCPUs (AMD EPYC).", "r²SCAN with spin–orbit coupling Fermi sheets at 295 K, with their orbits in a magnetic field, in our DFT code (10 atoms): 68 s on 16 vCPUs (AMD EPYC).", "r²SCAN with spin–orbit coupling Fermi sheets at 295 K, for the sum over their triangles, in our DFT code (10 atoms): 86 s on 16 vCPUs (AMD EPYC)."]}